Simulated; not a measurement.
{"formula": "NaGdS2", "space_group": "R-3m", "property": "altermagnetism and spin splitting", "method": {"name": "r²SCAN", "program": "dft", "known_error": "Its classing of a given order agreed with a second analysis for all 137 antiferromagnets in our tests, so it is as sure as the calculated order and structure."}, "notes": ["These values belong to the calculated collinear order, which may well not be the real one, and another order would have others.", "The remaining notes are on the crystal's structure and ground state.", "The gap in r²SCAN is typically 20 to 30% too narrow, by our tests.", "r²SCAN can choose the wrong magnetic order, or give one to a crystal that really has none."], "caution": "The crystal's structure or ground state is in some doubt; see the notes after the results.", "values": {"is_altermagnet": false, "largest_spin_moment_within_a_sphere_μB": 6.97}, "structure": {"cell": {"a": 4.023, "c": 19.85}, "sites": [["Na", "3a", 0, 0, 0], ["Gd", "3b", 0, 0, 0.5], ["S", "6c", 0, 0, 0.2434]], "relaxed_in": "r²SCAN", "starting_structure": "a measured one from the Crystallography Open Database"}, "ground_state": {"method": "r²SCAN", "program": "dft", "energy_above_hull_meV_per_atom": 0, "magnetic_order": "antiferromagnetic"}, "notes_on_the_results": {"notes": ["In the calculated order, spins are opposed in 2/3 of the Gd–Gd pairs at 4.02 Å. The real crystal's pattern can be another.", "It isn't an altermagnet, since a translation takes one spin's atoms to the other's, which makes the two spins' bands the same at every k-point. None of the orders that were searched is one.", "The remaining notes are on the crystal's structure and ground state.", "Learned potentials relaxed some other structures of this formula and put them higher, and DFT didn't calculate them, so one may still be lower."]}}